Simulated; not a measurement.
{"material": "amorphous SiO₂/largely crystalline HfO₂ with an oxide layer of 75% Ta and 25% Sr", "family": "dipole layers between amorphous silica and largely crystalline hafnia", "design": {"dopant": "Ta", "codopant": "Sr", "share": 25}, "added_cations_1e14_per_cm2": {"Sr": 1.81, "Ta": 5.44}, "method": "Learned potentials made this structure. NEP89 quenched the two films, and PET-MAD relaxed them, and then, with every mass set to 25 u, melted the middle of the stack at 5000 K, held it at 3200 K for 4.5 ps, cooled it to 1400 K in 9 ps and then to 100 K, and relaxed it. r²SCAN at 500 eV (PAW, Γ point, dipole correction) then relaxed it for up to 12 steps, towards 0.12 eV/Å. Atoms tagged 0 stayed where the potentials put them, and those tagged 2 moved as one body. The undoped stacks' and crystalline oxides' values were calculated beforehand in the DFT code, with the same PAW files. A threshold shift is the vacuum step of a blank, which is the same stack with a layer of HfO₂, less this stack's.", "check_against_measurements": "This method missed its check: for six elements, differences between mean shifts were 0.32 V off, where 0.25 was allowed and predicting no change gives 0.44. That supports a large change's direction, and not its size. The other quantities are unchecked. Measured with Sr alone, in other stacks: the most negative of five caps of unknown dose (Kirsch et al., Applied Physics Letters, 2008), whose shifts were 0.25 to 0.6 V in size (Sivasubramani et al., VLSI Symposium 2007).", "limits": "There is no silicon channel, gate metal or fixed charge, and the layer was put at the interface by hand. The potentials have no explicit long-range electrostatics. PET-MAD's energies favour large dipoles more than r²SCAN's do, so it probably exaggerates differences between layers. The slab's free faces can set its gap. The melt's height is fixed by an assumed volume for each oxide, which the added thickness mostly repeats.", "note": "This is one small glass. Its step scatters from glass to glass by 0.6 to 1.2 V, depending on the layer, so only the mean of many is a prediction. A state's shares are as the DFT code divides it among the atoms, and another division would give other shares.", "zero_of_the_shifts": "The blank only adds HfO₂ to HfO₂, which should shift nothing, yet its vacuum step lies 0.26 ± 0.05 V from that of the stack with no layer, for an unknown cause. So the zero of these shifts is unsure by about that much, and those from the blank were mostly more negative than the measured ones.", "threshold_shift_of_all_cells_V": {"mean": -0.465, "standard_error": 0.065, "cells": 127, "mean_from_the_stack_with_no_layer": -0.205}, "r2SCAN": {"vacuum_step_hafnia_less_silica_eV": -1.018, "slab_gap_eV": 4.157, "highest_filled_state_shares": {"Si": 0.0, "O": 0.96, "Hf": 0.02, "Ta": 0.01, "Sr": 0.01}, "lowest_empty_state_shares": {"Si": 0.01, "O": 0.33, "Hf": 0.02, "Ta": 0.63, "Sr": 0.0}, "threshold_shift_V": -0.814, "largest_force_left_eV_per_angstrom": 0.105, "dopants": {"Sr": {"effective_coordination_number": 5.8, "oxygen_bond_angstrom": 2.535, "share_of_its_oxygens_on_Si": 0.45, "share_of_its_oxygens_on_Hf": 0.64}, "Ta": {"effective_coordination_number": 4.94, "oxygen_bond_angstrom": 1.932, "share_of_its_oxygens_on_Si": 0.19, "share_of_its_oxygens_on_Hf": 0.58}}, "Si_O_Si_bridges": 44, "oxygens_on_one_Si": 8, "O_O_bonds": 0}, "structure_from_the_learned_potentials": {"cell_angstrom": [10.5, 10.5, 30.0], "elements": "Si O O O O Si O Si O O O O O O O O Si O O O O Si Si O Si Si Si Si O O O O O O O O O Si O O O Si Si O O O Si O Si Si Si Si O O Si O O O O O O O Si Si O O Si Si O Si O O Hf O O O Hf O O Hf O Hf Hf Hf O O O Hf Hf Hf O O O O O O O O O O O Hf O Hf Hf O O O Hf Hf O Hf O Hf O O O O O Hf Hf O O O O O Hf O O O O Hf Hf O Hf O O O O O O O Hf Hf O O Ta O O O O O Ta Sr O Ta O O O O O Ta Ta Ta O O Sr O O", "tags": "1111100110011010000000000111011101111111110010011001101101101011000000012121111111212112121212121221222211211111112122222122211122122111222212221111111111111111111111111", "positions_angstrom": [[1.67, 9.424, 11.493], [5.472, 3.574, 10.814], [9.12, 1.032, 11.627], [2.57, 10.454, 12.392], [4.106, 0.229, 10.435], [8.188, 0.898, 6.978], [1.486, 5.811, 5.33], [3.662, 0.989, 11.764], [7.239, 7.154, 13.091], [5.612, 6.841, 7.326], [10.018, 4.666, 8.589], [8.093, 3.122, 10.239], [8.019, 7.919, 15.452], [2.063, 1.444, 7.949], [8.752, 9.152, 10.533], [3.98, 1.221, 6.001], [5.26, 0.381, 6.572], [0.76, 6.857, 7.645], [5.217, 0.581, 8.172], [10.128, 4.132, 6.082], [8.543, 2.496, 7.305], [6.962, 6.324, 8.125], [1.515, 7.2, 6.239], [6.756, 0.891, 6.166], [4.861, 9.972, 9.28], [2.23, 6.243, 11.285], [9.478, 2.332, 10.703], [6.701, 3.803, 15.642], [9.312, 0.175, 6.004], [3.147, 2.522, 11.404], [7.313, 4.8, 12.088], [3.601, 5.338, 11.386], [3.102, 7.544, 6.452], [0.214, 9.378, 12.197], [4.918, 1.188, 12.772], [10.079, 2.584, 14.005], [6.244, 9.393, 9.903], [7.709, 5.646, 13.393], [1.51, 10.21, 10.077], [10.377, 1.721, 9.465], [6.739, 5.441, 9.509], [5.005, 2.29, 13.968], [1.259, 4.335, 6.043], [4.125, 8.691, 8.587], [1.556, 5.829, 9.887], [7.865, 5.227, 7.259], [2.407, 1.551, 6.319], [8.331, 9.552, 13.181], [7.463, 8.468, 14.038], [0.943, 5.465, 8.466], [9.067, 4.085, 7.338], [7.722, 9.162, 9.292], [6.152, 9.229, 14.605], [0.387, 9.993, 7.868], [9.214, 9.924, 11.879], [2.224, 9.869, 17.243], [1.448, 0.438, 5.623], [6.546, 2.677, 14.418], [4.4, 3.669, 13.317], [7.754, 7.709, 8.557], [10.355, 3.415, 11.557], [8.077, 10.421, 8.324], [6.94, 4.247, 10.611], [4.132, 3.826, 11.704], [0.643, 8.482, 5.686], [5.111, 9.277, 6.247], [0.287, 9.986, 6.245], [4.492, 8.036, 7.13], [2.027, 2.975, 5.585], [0.948, 0.635, 8.87], [1.867, 4.512, 7.546], [2.294, 7.891, 11.387], [8.431, 9.73, 23.132], [6.401, 4.456, 19.073], [4.55, 9.723, 24.618], [4.935, 10.056, 16.857], [10.147, 0.956, 20.53], [6.031, 6.267, 20.778], [10.265, 5.954, 16.707], [2.299, 6.297, 19.333], [7.572, 9.523, 17.465], [4.906, 8.039, 20.587], [0.596, 0.969, 24.229], [2.227, 9.627, 19.275], [7.316, 0.981, 22.849], [8.721, 6.221, 21.022], [4.473, 1.606, 15.305], [5.848, 0.976, 24.242], [7.482, 6.248, 19.305], [3.188, 6.214, 23.138], [3.488, 9.724, 20.982], [1.741, 9.716, 24.656], [6.398, 8.162, 19.191], [4.55, 6.218, 24.62], [3.47, 6.22, 21.029], [1.743, 6.214, 24.657], [1.237, 4.456, 18.852], [6.996, 6.23, 24.67], [1.746, 2.715, 24.656], [8.868, 7.871, 18.998], [4.6, 4.474, 22.655], [0.598, 7.967, 24.233], [4.596, 0.971, 22.657], [0.598, 4.467, 24.232], [2.208, 2.574, 19.236], [2.544, 5.853, 17.085], [4.553, 2.726, 24.612], [6.034, 9.852, 20.821], [7.554, 2.806, 19.189], [10.142, 7.909, 20.532], [8.856, 4.548, 19.013], [6.063, 8.4, 16.496], [5.165, 4.231, 16.076], [10.131, 4.465, 20.532], [9.843, 0.981, 22.645], [3.496, 2.786, 20.827], [9.848, 7.975, 22.65], [4.601, 7.966, 22.66], [9.801, 9.73, 24.603], [5.847, 4.476, 24.244], [8.434, 6.23, 23.138], [1.058, 7.92, 18.919], [7.318, 7.978, 22.852], [6.996, 2.728, 24.664], [6.993, 9.728, 24.662], [8.68, 9.7, 20.934], [4.989, 4.511, 20.562], [2.835, 2.582, 17.326], [2.07, 0.966, 22.841], [9.802, 6.224, 24.611], [8.699, 2.745, 20.938], [8.432, 2.731, 23.134], [3.186, 9.717, 23.139], [1.105, 0.923, 19.079], [4.917, 1.022, 20.514], [3.614, 7.926, 19.04], [9.845, 4.478, 22.649], [2.074, 7.965, 22.848], [7.318, 4.483, 22.854], [2.07, 4.466, 22.843], [0.713, 2.749, 20.72], [9.804, 2.726, 24.605], [5.849, 7.974, 24.247], [3.186, 2.718, 23.134], [7.253, 5.092, 14.84], [9.626, 0.296, 15.845], [7.454, 9.861, 19.345], [0.715, 9.657, 20.746], [0.085, 2.945, 16.917], [4.494, 7.17, 15.934], [0.774, 6.173, 20.729], [3.952, 4.996, 18.861], [4.574, 5.701, 17.043], [9.96, 8.458, 16.826], [1.334, 5.631, 12.476], [0.995, 4.7, 16.747], [1.27, 4.339, 14.864], [1.949, 1.026, 15.335], [6.381, 0.984, 18.96], [3.64, 0.838, 18.916], [9.338, 5.495, 13.506], [3.403, 0.769, 16.75], [0.242, 1.685, 15.526], [0.209, 4.3, 13.242], [6.042, 2.713, 20.728], [8.817, 0.923, 19.023], [7.174, 0.791, 15.923], [6.299, 6.445, 17.475], [7.424, 3.065, 16.87]]}, "structure_after_r2SCAN": {"cell_angstrom": [10.5, 10.5, 30.0], "elements": "Si O O O O Si O Si O O O O O O O O Si O O O O Si Si O Si Si Si Si O O O O O O O O O Si O O O Si Si O O O Si O Si Si Si Si O O Si O O O O O O O Si Si O O Si Si O Si O O Hf O O O Hf O O Hf O Hf Hf Hf O O O Hf Hf Hf O O O O O O O O O O O Hf O Hf Hf O O O Hf Hf O Hf O Hf O O O O O Hf Hf O O O O O Hf O O O O Hf Hf O Hf O O O O O O O Hf Hf O O Ta O O O O O Ta Sr O Ta O O O O O Ta Ta Ta O O Sr O O", "tags": "1111100110011010000000000111011101111111110010011001101101101011000000012121111111212112121212121221222211211111112122222122211122122111222212221111111111111111111111111", "positions_angstrom": [[1.658, 9.464, 11.502], [5.462, 3.566, 10.757], [9.125, 1.071, 11.593], [2.55, 10.519, 12.377], [4.132, 0.224, 10.457], [8.188, 0.898, 6.978], [1.486, 5.811, 5.33], [3.636, 1.048, 11.732], [7.144, 7.296, 13.039], [5.612, 6.841, 7.326], [10.018, 4.666, 8.589], [8.092, 3.162, 10.242], [7.849, 8.125, 15.432], [2.063, 1.444, 7.949], [8.758, 9.163, 10.527], [3.98, 1.221, 6.001], [5.26, 0.381, 6.572], [0.76, 6.857, 7.645], [5.217, 0.581, 8.172], [10.128, 4.132, 6.082], [8.543, 2.496, 7.305], [6.962, 6.324, 8.125], [1.515, 7.2, 6.239], [6.756, 0.891, 6.166], [4.861, 9.972, 9.28], [2.228, 6.294, 11.248], [9.485, 2.369, 10.677], [6.551, 4.058, 15.562], [9.312, 0.175, 6.004], [3.117, 2.555, 11.266], [7.225, 4.893, 12.059], [3.599, 5.395, 11.178], [3.102, 7.544, 6.452], [0.199, 9.422, 12.201], [4.834, 1.335, 12.787], [9.813, 2.796, 13.958], [6.245, 9.389, 9.893], [7.669, 5.798, 13.31], [1.516, 10.224, 10.071], [10.375, 1.736, 9.439], [6.719, 5.452, 9.493], [4.862, 2.518, 13.907], [1.259, 4.335, 6.043], [4.125, 8.691, 8.587], [1.47, 5.88, 9.897], [7.865, 5.227, 7.259], [2.407, 1.551, 6.319], [8.288, 9.65, 13.15], [7.342, 8.617, 13.988], [0.943, 5.465, 8.466], [9.067, 4.085, 7.338], [7.724, 9.162, 9.29], [6.027, 9.432, 14.485], [0.387, 9.993, 7.868], [9.204, 9.968, 11.86], [1.986, 10.222, 17.162], [1.448, 0.438, 5.623], [6.397, 2.94, 14.327], [4.239, 3.838, 13.182], [7.754, 7.709, 8.557], [10.374, 3.461, 11.503], [8.077, 10.421, 8.324], [6.919, 4.269, 10.598], [4.077, 3.882, 11.554], [0.643, 8.482, 5.686], [5.111, 9.277, 6.247], [0.287, 9.986, 6.245], [4.492, 8.036, 7.13], [2.027, 2.975, 5.585], [0.948, 0.635, 8.87], [1.867, 4.512, 7.546], [2.283, 7.936, 11.381], [8.228, 10.079, 23.039], [6.192, 4.784, 18.985], [4.348, 10.072, 24.525], [4.712, 10.344, 16.735], [9.933, 1.296, 20.444], [5.826, 6.609, 20.681], [10.103, 6.194, 16.567], [2.091, 6.635, 19.234], [7.359, 9.858, 17.364], [4.696, 8.375, 20.493], [0.394, 1.318, 24.136], [2.008, 9.961, 19.199], [7.113, 1.33, 22.756], [8.517, 6.565, 20.926], [4.318, 1.958, 15.284], [5.645, 1.325, 24.149], [7.27, 6.58, 19.217], [2.986, 6.563, 23.045], [3.284, 10.08, 20.883], [1.539, 10.065, 24.563], [6.169, 8.504, 19.085], [4.348, 6.567, 24.527], [3.262, 6.558, 20.929], [1.54, 6.563, 24.564], [1.036, 4.78, 18.776], [6.793, 6.579, 24.577], [1.543, 3.064, 24.563], [8.662, 8.171, 18.885], [4.398, 4.823, 22.562], [0.396, 8.316, 24.14], [4.394, 1.32, 22.564], [0.395, 4.816, 24.139], [1.993, 2.894, 19.164], [2.343, 6.129, 16.973], [4.351, 3.075, 24.518], [5.835, 10.185, 20.736], [7.341, 3.13, 19.097], [9.922, 8.24, 20.433], [8.648, 4.882, 18.925], [5.853, 8.702, 16.412], [5.032, 4.578, 15.916], [9.923, 4.801, 20.442], [9.641, 1.33, 22.552], [3.297, 3.123, 20.735], [9.645, 8.324, 22.556], [4.398, 8.315, 22.567], [9.598, 10.079, 24.51], [5.644, 4.825, 24.151], [8.231, 6.579, 23.045], [0.848, 8.259, 18.824], [7.116, 8.327, 22.759], [6.794, 3.077, 24.571], [6.79, 10.077, 24.568], [8.469, 10.021, 20.826], [4.788, 4.847, 20.471], [2.572, 2.918, 17.23], [1.867, 1.316, 22.748], [9.599, 6.574, 24.518], [8.502, 3.086, 20.843], [8.229, 3.08, 23.04], [2.984, 10.066, 23.046], [0.892, 1.253, 19.01], [4.715, 1.357, 20.426], [3.397, 8.27, 18.954], [9.642, 4.827, 22.556], [1.871, 8.314, 22.755], [7.116, 4.832, 22.761], [1.867, 4.815, 22.75], [0.514, 3.087, 20.639], [9.601, 3.075, 24.512], [5.647, 8.323, 24.154], [2.984, 3.067, 23.041], [7.272, 5.273, 14.784], [9.546, 0.58, 15.79], [7.234, 10.206, 19.246], [0.503, 9.987, 20.66], [-0.137, 3.2, 16.912], [4.279, 7.486, 15.868], [0.571, 6.51, 20.625], [3.76, 5.345, 18.767], [4.385, 5.994, 16.94], [9.824, 8.713, 16.728], [1.408, 5.653, 12.476], [0.822, 4.938, 16.693], [1.118, 4.389, 14.839], [1.821, 1.33, 15.194], [6.154, 1.312, 18.873], [3.437, 1.188, 18.812], [9.307, 5.697, 13.311], [3.202, 1.088, 16.673], [0.12, 1.998, 15.48], [0.131, 4.417, 13.166], [5.843, 3.044, 20.642], [8.602, 1.259, 18.94], [7.124, 1.038, 15.733], [6.093, 6.755, 17.389], [7.203, 3.299, 16.815]]}, "run_times": ["melt and quench of 2 cells with the learned potential PET-MAD, 64 runs (169 atoms): 2,132 to 3,980 s each on 4 vCPUs (AMD EPYC, Intel Xeon).", "r²SCAN relaxation, 128 runs (169 atoms): 130 to 752 s each on 16 vCPUs (AMD EPYC, Intel Xeon).", "HSE06 single point, 4 runs (169 atoms): 419 to 652 s each on 16 vCPUs (AMD EPYC)."]}